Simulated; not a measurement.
{"formula": "Li2LaTa2O7", "space_group": "I4/mmm", "property": "Bader charges", "method": {"name": "r²SCAN, with Bader's analysis of the density", "program": "our DFT code", "known_error": "In our tests on over 100 crystals, our DFT code's and VASP's mean charges of an element differed by 0.01 e in the median, and by about 0.3 e at most, in perchlorates, where our DFT code's match a calculation with all the electrons."}, "notes": ["Sites are numbered by element in the order of the structure's list, and are given only where an element's atoms differ by 0.05 e or more.", "A Bader charge is not an oxidation state: in a salt it's usually smaller, and in an alloy it also counts how the atoms share the space.", "Our own script averages the atoms' charges, and gives any maximum of the density on a bond between two like atoms of a non-metal or metalloid to those atoms.", "Electrons between the atoms, as in an electride, count as an atom's unless the density has a maximum there.", "The values leave out spin–orbit coupling."], "values": {"mean_charges_e": {"Li": 0.91, "La": 2.13, "Ta": 2.83, "O": -1.37}, "charges_of_unlike_sites_e": {"O1": -1.39, "O2": -1.41, "O3": -1.35}, "mean_basin_volumes_Å3": {"Li": 3.3, "La": 17.5, "Ta": 9.6, "O": 14.4}}, "structure": {"cell": {"a": 3.97, "c": 18.243}, "sites": [["Li", "4d", 0, 0.5, 0.25], ["La", "2a", 0, 0, 0], ["Ta", "4e", 0, 0, 0.3854], ["O", "2b", 0, 0, 0.5], ["O", "4e", 0, 0, 0.2824], ["O", "8g", 0, 0.5, 0.0985]], "relaxed_in": "r²SCAN", "starting_structure": "a calculated one from the Materials Project"}, "ground_state": {"method": "r²SCAN", "program": "our DFT code", "energy_above_hull_meV_per_atom": 53, "magnetic_order": "none"}, "notes_on_the_results": {"notes": ["The remaining notes are on the crystal's structure and ground state.", "The ground state's Fermi level lies about 1.4 eV above a gap of about 3.1 eV, with 1 electron between them for every 12 atoms."]}, "run_times": {"this_property": ["Our DFT code, r²SCAN single point with Bader charges (12 atoms, 675 k-points): 21 s on 4 vCPUs (AMD EPYC)."]}}